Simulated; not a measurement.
{"formula": "BaCaS2", "space_group": "P6_3/mmc", "property": "band gap under pressure", "method": {"name": "r²SCAN+rVV10, from cells of slightly less and more volume with the shape and atoms relaxed, at 0 K", "program": "dft", "known_error": "In our tests of r²SCAN on nine mostly stiff crystals without moments, the gap's dE/d ln V was on average 1.0 eV from the measured one and its dE/dP 7 meV per GPa, though a soft crystal's error per GPa can be many times that."}, "notes": ["The remaining notes are on the crystal's structure and ground state.", "The gap in r²SCAN+rVV10 is typically 20 to 30% too narrow, by our tests."], "caution": "Some of these results are doubtful; see the notes after them.", "structure": {"cell": {"a": 4.195, "c": 14.248}, "sites": [["Ba", "2c", "1/3", "2/3", 0.25], ["Ca", "2a", 0, 0, 0], ["S", "4f", "1/3", "2/3", 0.6106]], "relaxed_in": "r²SCAN+rVV10", "starting_structure": "a calculated one from the Alexandria database"}, "values": {"gap_slope_with_pressure_meV_per_GPa": -27.8, "gap_slope_with_log_volume_eV": 1.46, "least_direct_gap_slope_with_log_volume_eV": 0.91, "hydrostatic_bulk_modulus_GPa": 52.6}, "ground_state": {"method": "r²SCAN+rVV10", "program": "dft", "energy_above_hull_meV_per_atom": 62, "band_gap_eV": 2.35, "magnetic_order": "none"}, "notes_on_the_results": {"notes": ["With 2% less and more volume (steps of 0.02 in ln V), and the shape and atoms relaxed, the pressure changes by +1.09 and −1.01 GPa, which is a bulk modulus of 52.6 GPa. Each 1% of volume changes a by 0.36% and c by 0.27%.", "The r²SCAN+rVV10 gap changes by −30 meV when squeezed and by +28 meV when stretched, so dE/d ln V is 1.46 eV and dE/dP is −27.8 meV per GPa.", "The least direct gap changes by −19 meV when squeezed and by +17 meV when stretched, so its dE/d ln V is 0.91 eV and its dE/dP is −17.4 meV per GPa.", "A slope of under 1 eV in the volume is within the method's error, so even its sign is unsure."]}, "run_times": {"this_property": ["r²SCAN+rVV10 relaxation in a fixed cell, 5 runs (8 atoms, 243 k-points): from 4 s (2 steps) to 7 s (1 step) on 16 vCPUs, summing to 27 s.", "r²SCAN+rVV10 single point with band energies, 3 runs (8 atoms, 72 k-points, bands at 27 k-points): 10 to 11 s each on 4 vCPUs (Intel Xeon), summing to 31 s.", "Together these used 9.3 vCPU-minutes."]}}